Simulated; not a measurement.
{"formula": "MgMnO(AsO4)", "space_group": "P2_12_12_1", "property": "band gap", "method": {"name": "HSE06, without phonons or spin–orbit coupling", "program": "dft", "known_error": "In our tests on 44 magnetic insulators of 3d metals, HSE06 missed the measured gap, mostly an edge of absorption, by 0.7 eV on average, and was usually too wide."}, "notes": ["The least direct gap is taken within one spin.", "Excitations within a partly filled d shell can absorb light far below this gap.", "Coordinates of k are in the reciprocal axes of the conventional cell.", "The remaining notes are on the crystal's structure and ground state.", "r²SCAN+U can choose the wrong magnetic order, or give one to a crystal that really has none."], "structure": {"cell": {"a": 5.948, "b": 8.15, "c": 8.43}, "sites": [["Mg", "4a", 0.1147, 0.1607, 0.3169], ["Mn", "4a", 0.2444, 0.7522, 0.4944], ["As", "4a", 0.0103, 0.0812, 0.6828], ["O", "4a", 0.0048, 0.1515, 0.0959], ["O", "4a", 0.0121, 0.3887, 0.8953], ["O", "4a", 0.0549, 0.2141, 0.5366], ["O", "4a", 0.2314, 0.6326, 0.7248], ["O", "4a", 0.2294, 0.0642, 0.8114]], "relaxed_in": "r²SCAN+U (U = 1.7 eV on Mn)", "starting_structure": "a calculated one from the Materials Project"}, "values": {"band_gap_eV": 2.82, "gap_type": "indirect", "valence_top_at": "Γ", "conduction_bottom_at": "zone-boundary point k = (0.5, 0, 0.5)", "least_direct_gap_eV": 2.98, "least_direct_gap_at": "zone-boundary point k = (0.5, 0, 0.5)", "sizes_of_the_largest_moments_within_atomic_spheres_μB": {"Mn": 3.3}}, "ground_state": {"method": "r²SCAN+U", "program": "dft", "energy_above_hull_meV_per_atom": 79, "band_gap_eV": 1.35, "magnetic_order": "ferromagnetic"}, "notes_on_the_results": {"notes": ["Both edges belong to the majority spin.", "The remaining notes are on the crystal's structure and ground state.", "The gap depends on the magnetic order: on the k-points of the final runs in r²SCAN+U, an order with opposed spins at +0.9 meV per Mn has a gap about 0.4 eV wider than the given order's."]}, "run_times": {"this_property": ["HSE06 single point (32 atoms, 16 k-points, spin-polarised): 67 s on 16 vCPUs (AMD EPYC)."]}}